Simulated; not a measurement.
{"formula": "EuH2", "space_group": "Pnma", "property": "relaxed structure and formation energy", "method": {"name": "r²SCAN", "program": "dft", "known_error": "On compounds other than oxides and halides in our tests, it missed measured formation enthalpies by 0.06 eV per atom and volumes by 1.6% on average. Its competing phases and elements may have used any of our builds. Put on one zero, their energies agreed within 0.13 meV per atom in nine of ten, but about one magnetic run in fifty ended in another state."}, "notes": ["A learned potential took the relaxation's first steps, and DFT finished it. No distortion of lower symmetry was looked for, except any that an order of spins or orbitals brings, so the crystal may be unstable against one.", "The hull is built from a list of measured and predicted phases of these elements, in the same method. Most of those were relaxed by a learned potential and then loosely by DFT, which in a few left the potential's cell as it was.", "The formation energy leaves out zero-point energy, which matters with so much hydrogen.", "A label such as H1 counts that element's sites, in the structure's order.", "r²SCAN can make the volume of a compound of divalent Eu 5% too small.", "r²SCAN can choose the wrong magnetic order, or give one to a crystal that really has none."], "caution": "Some of these results are doubtful; see the notes after them.", "structure": {"cell": {"a": 6.109, "b": 3.709, "c": 7.076}, "sites": [["Eu", "4c", 0.2418, 0.25, 0.115], ["H", "4c", 0.3568, 0.25, 0.4309], ["H", "4c", 0.4687, 0.25, 0.82]], "relaxed_in": "r²SCAN", "before_relaxation": {"source": "a measured one, of the deuterated compound, from the Crystallography Open Database", "space_group": "Pnma", "cell": {"a": 6.239, "b": 3.796, "c": 7.196}, "sites": [["Eu", "4c", 0.24, 0.25, 0.1127], ["H", "4c", 0.3556, 0.25, 0.4279], ["H", "4c", 0.4716, 0.25, 0.8215]]}}, "values": {"formation_energy_eV_per_atom": -0.683, "energy_above_hull_meV_per_atom": 0, "cohesive_energy_eV_per_atom": 2.97, "band_gap_eV": 0.4, "gap_is_direct": false, "least_direct_gap_eV": 0.44, "density_g_per_cm3": 6.38, "volume_Å3_per_atom": 13.36, "magnetic_order": "ferromagnetic", "kind_of_order_is_decided_in_this_method": true, "net_moment_μB_per_formula_unit": 7.0, "dimensions_of_bonding": 3, "is_polar": false, "nearest_neighbours_Å": {"Eu–H": 2.34}, "neighbours": {"Eu": "9 H at 2.34 to 2.68 Å and 6 Eu (2 at 3.60, 2 at 3.71 and 2 at 3.85 Å)", "H1": "4 Eu (1 at 2.34, 2 at 2.35 and 1 at 2.37 Å)", "H2": "5 Eu (1 at 2.51, 2 at 2.60 and 2 at 2.68 Å)"}, "lowest_mixture_of_other_formulas": [{"formula": "Eu10H21", "space_group": "P-1", "share_of_atoms": 0.939, "formation_energy_eV_per_atom": -0.649, "structure_is_by_analogy": true}, {"formula": "EuH", "space_group": "P4/nmm", "share_of_atoms": 0.061, "formation_energy_eV_per_atom": -0.502, "structure_is_by_analogy": true}], "energy_above_that_mixture_meV_per_atom": -42}, "measured": ["Measured at an unlisted temperature: a = 6.239 Å, b = 3.796 Å and c = 7.196 Å (Journal of Alloys and Compounds 299, 16, 2000; COD 1521434). That crystal had deuterium in place of hydrogen. The relaxed volume is 5.9% smaller. In the measured cell, the relaxed fractional coordinates put every atom within 0.03 Å of its measured place.", "The measured magnetic order is ferromagnetic, at low temperature (quoted by Wikipedia).", "The measured Curie temperature is 16.2 K (quoted by Stadnik and Moyer, Journal of the Less-Common Metals, 1984).", "The measured bulk modulus is 39.9 GPa, by compression in helium (quoted by Jaroń et al., Inorganic Chemistry, 2022).", "A real order can be non-collinear, or repeat over a longer distance than any of the few arrangements that are calculated.", "Measured: band gap 1.85 eV (optical absorption).", "Measured: volume 14.20 Å³/atom (diffraction)."], "notes_on_the_results": {"notes": ["Its volume ends 6% smaller than in the measured structure from which it began, which is beyond the usual error.", "Through its 9 H, Eu shares faces with 4 Eu, edges with 8 Eu, and corners with 4 Eu.", "The formation energy is relative to distorted bcc Eu (antiferromagnetic in r²SCAN) and H₂ molecules.", "Learned potentials relaxed some other structures of this formula and put them higher, and DFT didn't calculate them, so one may still be lower. The nearest are in space groups Fm-3m and P6_3/mmc, and are estimated to lie about 20 and 35 meV per atom higher.", "The relaxed crystal is itself among the listed phases, one from the Materials Project, and the Materials Project or the COD lists a sample in its space group.", "The band gap is indirect, from a point near k = (0.07, 0.14, 0.28) to a point near k = (0.42, 0.36, 0). Both edges of the gap belong to the majority spin. The least direct gap within one spin lies at a point near k = (0.42, 0.35, 0). r²SCAN puts europium's filled 4f states too high, so the real gap may be much wider than r²SCAN's. Here k is in the reciprocal axes of the conventional cell."]}, "run_times": {"relaxation_and_ground_state": ["r²SCAN single point, 12 runs (12 atoms, spin-polarised): from 6 s (72 k-points, light settings) to 19 s (240 k-points) on 4 vCPUs (AMD EPYC), summing to 2.2 min.", "r²SCAN single point, 11 runs (spin-polarised): from 5 s (24 atoms, 36 k-points, light settings) to 15 s (24 atoms, 120 k-points) on 16 vCPUs (AMD EPYC), summing to 86 s.", "r²SCAN relaxation, 2 runs (120 k-points, spin-polarised, 5 steps): 6 s (12 atoms) and 25 s (24 atoms) on 16 vCPUs (AMD EPYC).", "r²SCAN single point with band energies, 2 runs (12 atoms, 240 k-points, spin-polarised): 9 s (bands at 45 k-points) and 12 s (bands at 161 k-points) on 16 vCPUs (AMD EPYC).", "Together these used 46 vCPU-minutes."]}}